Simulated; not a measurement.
{"title": "SiHSiH₃(g) + H* → SiH₂(SiH₃)*, at a surface Si atom on H-covered Si(110)", "sort": "insertion in a surface bond", "process": "epitaxy on Si from the vapour, or its doping, pretreatment or contamination", "equation": "SiHSiH₃(g) + H* → SiH₂(SiH₃)*", "surface": "H-covered Si(110): unreconstructed. Each dangling bond bears H. The site is a surface Si atom. In the equation, * marks a group on the surface.", "molecules": ["silylsilylene"], "series": [{"series": "insertion in a surface bond, as the reaction changes (crystal: Si; face: (110); cover of the other sites: H; at a surface Si atom)", "what_changes": "the reaction", "here": "SiHSiH₃(g) + H* → SiH₂(SiH₃)*"}, {"series": "insertion in a surface bond, as the face changes (reaction: SiHSiH₃(g) + H* → SiH₂(SiH₃)*; crystal: Si; cover of the other sites: H)", "what_changes": "the face", "here": "(110), at a surface Si atom"}, {"series": "insertion in a surface bond, as the crystal changes (reaction: SiHSiH₃(g) + H* → SiH₂(SiH₃)*; face: (110); cover of the other sites: H)", "what_changes": "the crystal", "here": "Si, at a surface Si atom"}], "method": {"slab": "The slab has 5 atomic layers, and was built at the bulk's r²SCAN+rVV10 lattice constants. Its lowest layer is held, as is the underside's ending of H. The top's reconstruction and cover were chosen, and weren't tested against others. For this record DFT relaxed all but the 24 held atoms of the slab's 84 (Si₆₀H₂₄), in a periodic cell of 11.53 by 10.87 Å at 90° (1.25 nm²) that is 27.5 Å high.", "dft": "Plane-wave PAW DFT in our DFT code, with a cutoff of 510 eV (around which the plane waves fade out), a 2×2 mesh of k-points shifted from Γ by 0.5 and 0.5 of a step, Gaussian smearing of 0.02 eV and a dipole correction. Each gas is one molecule in a box, at the same cutoff. Structures were converged on r²SCAN+rVV10's own forces, to 0.03 eV/Å unless a doubt says otherwise, by our optimiser, in which a learned potential only chooses the next point. Each energy is then a single point with a search for lower electronic states, magnetic ones included. The values in HSE06-D3(BJ), rev-vdW-DF2, RPBE and ωB97M-V are such single points on r²SCAN+rVV10's structures, and not those methods' own minima or saddles. RPBE has no dispersion term, so can put a state that dispersion binds, as it does a large adsorbed molecule, far too high.", "search": "Paths were searched with the potential PET-MAD (PET-MAD-S 1.6, learned from r²SCAN without spin), with D3(BJ) added. From 1 choice of reacting atoms it relaxed 112 poses with the bonds half made, tried to climb from 19 of them to saddles, and drove the bonds from 10 other starts, and found 20 paths, repeats included. One of the lowest paths was then tried in DFT. A lower path, or another reaction altogether, may exist. Any barrier between the gas and the path's start wasn't searched for in DFT.", "clusters": "A value “on a cluster” is the slab's in ωB97M-V, plus the named method's less ωB97M-V's on H14Si6, which is cut from each structure around the reacting atoms, with H on its 7 cut bonds. A gas is its own cluster. Those runs are our DFT code's, all-electron and scalar-relativistic, with the functionals in x2c-TZVPPall with added diffuse functions, and with no counterpoise correction. CCSD(T) is on restricted Hartree–Fock orbitals, with a frozen core and frozen natural orbitals, in x2c-TZVPPall, and MP2 adds the step to x2c-QZVPPall with diffuse functions, without extrapolating. Whatever the cluster leaves out, such as most of a molecule's binding by dispersion, stays the hybrid's. As a test of the cut, the change from r²SCAN+rVV10 to ωB97M-V in the reaction energy differs by 0.10 eV between cluster and slab, or 3% of that value.", "zero_point_terms": "They are harmonic, from the vibrations of 13 atoms at and around the reacting bonds, with all the others held. Each is for r²SCAN+rVV10's own states, and needn't suit a method whose value is between others."}, "known_errors": ["This sort of step hasn't been checked against measurements. Where 17 of our saddles' energies from the gas were set against experiments, mostly for small molecules on silicon and metals, r²SCAN+rVV10 was off by 0.38 eV on average (70% of their mean size), and too low in 16. On the same structures the error was 0.30 eV (55%) in rev-vdW-DF2, 0.28 eV (51%) in RPBE.", "In 94 random steps of this kind, a second search with two to four times the tries found a path more than 0.1 eV lower, or one with no barrier, in 6, where barriers averaged 1.0 eV. Six slower ones hadn't ended, and neither search can find a mechanism that wasn't among its routes.", "On our structures, mostly of non-metals, VASP's single points repeated 133 of r²SCAN+rVV10's barriers to 0.008 eV on average (1% of their mean size), and 159 reaction energies to 0.012 eV (1%). A finer k-mesh moved such values by under 0.01 eV on average (under 1%), and by 0.17 eV at most.", "Energies are electronic ones, extrapolated to no smearing, with no zero-point, thermal or entropy terms and no spin–orbit coupling. They hold for this slab and coverage, and the slab's size wasn't varied for this case."], "doubts": ["Some of these results are doubtful; see the notes after them."], "reacting_bonds": {"site_and_mechanism": "the Si atom enters the Si–H bond", "bonds_to_form": ["Si85–Si5", "Si85–H83"], "bonds_to_break": ["Si5–H83"]}, "outcome": "No barrier was found along this path. DFT followed it downhill to the reacted state. It starts 0.21 eV below the reactants apart, with the gas's nearest atom 3.0 Å from one of the surface's.", "values": [{"quantity": "barrier from the path's start to its end", "definition": "No saddle was found, in r²SCAN+rVV10. The other methods didn't test that.", "eV": {"r²SCAN+rVV10": 0.0}}, {"quantity": "reaction energy", "definition": "The energy of the path's end less that of the reactants apart. It's negative where the step releases energy. The product is the minimum in which this path ends, and may not be the lowest.", "eV": {"r²SCAN+rVV10": -2.9, "CCSD(T) on a cluster": -2.77, "HSE06-D3(BJ)": -3.04, "rev-vdW-DF2": -2.68, "RPBE": -2.11, "ωB97M-V": -2.69}, "agreement": "The slab's 4 methods with dispersion agree on the sign, and span 0.36 eV, or 12% of r²SCAN+rVV10's value. RPBE, without dispersion, has the same sign as r²SCAN+rVV10.", "zero_point_term_to_add_eV": {"r²SCAN+rVV10": 0.12}}], "states": {"about": "All of these are r²SCAN+rVV10's, unless a key names another method. An atom's number is its place in the cell, and a bonded neighbour is any atom within about 1.3 times the sum of the covalent radii, which at a saddle can be a mere contact. Energies count from the surface before the step, with any arriving gas far away. Stiff vibrations are the harmonic ones above 1300 cm⁻¹, of the atoms around the reacting bonds alone. Bader's charges are left out where their basins were doubtful, and on a slab with covalent bonds between like atoms, where their signs can mislead. Löwdin's are on another scale, and are too positive by the electrons that their orbitals miss, as their mean shows. A slab's gap and edges are those of the whole thin slab at its k-points, surface states and underside included, so they aren't the material's own. Those points omit Γ, so they can overstate even the slab's gap, and serve only to compare states. Where a molecule has no bound empty level, its LUMO is a state of its box. The dipole is the whole cell's, and is positive where its positive end is on top.", "in_order": [{"state": "the surface before the step", "is": "a minimum", "lengths_Å": {"Si5–H83": 1.5}, "stiff_vibrations_per_cm": [2146, 2147, 2152], "bonded_neighbours_Å": {"Si5": "H83 1.50, Si2 2.34, Si3 2.34, Si17 2.35", "H83": "Si5 1.50"}, "loewdin_charges_e": {"Si5": 0.14, "H83": -0.05, "mean of all atoms": 0.04}, "gap_eV": {"r²SCAN+rVV10": 2.07, "HSE06-D3(BJ)": 2.5}, "band_edges_from_the_vacuum_eV": {"r²SCAN+rVV10": {"highest_filled": -5.29, "lowest_empty": -3.23}, "HSE06-D3(BJ)": {"highest_filled": -5.52, "lowest_empty": -3.02}}, "dipole_e_Å": 0.0}, {"state": "the arriving gas", "is": "a molecule of Si₂H₄", "stiff_vibrations_per_cm": [2036, 2134, 2197, 2212], "bonded_neighbours_Å": {"Si85": "H90 1.52, Si86 2.36"}, "loewdin_charges_e": {"Si85": 0.19, "mean of all atoms": 0.05}, "homo_lumo_gap_eV": {"r²SCAN+rVV10": 2.18, "HSE06-D3(BJ)": 2.6}}, {"state": "the path's start", "is": "no minimum, but the point from which DFT's free relaxation began, as the potential's search placed it", "energy_eV": -0.21, "lengths_Å": {"Si85–Si5": 4.01, "Si85–H83": 3.02, "Si5–H83": 1.51}}, {"state": "the path's end", "is": "a minimum", "energy_eV": -2.9, "lengths_Å": {"Si85–Si5": 2.37, "Si85–H83": 1.48, "Si5–H83": 3.26}, "stiff_vibrations_per_cm": [2144, 2152, 2171, 2205, 2218, 2219, 2226], "bonded_neighbours_Å": {"Si5": "Si3 2.34, Si2 2.35, Si17 2.36, Si85 2.37", "H83": "Si85 1.48", "Si85": "H83 1.48, H90 1.49, Si86 2.35, Si5 2.37"}, "loewdin_charges_e": {"Si5": 0.0, "H83": -0.07, "Si85": 0.24, "mean of all atoms": 0.04}, "gap_eV": {"r²SCAN+rVV10": 2.05, "HSE06-D3(BJ)": 2.49}, "dipole_e_Å": -0.02}]}, "structures": {"about": "Positions in Å of the reacting groups and the atoms that hold them, with the vacuum along +z. The slab is periodic in its plane, so two bonded atoms may be printed a cell apart. The minima and saddles are r²SCAN+rVV10's.", "the path's start": "Si2 3.84 1.35 14.90; Si3 7.69 1.35 14.90; Si5 5.77 2.69 14.92; Si17 5.77 4.07 13.00; H83 5.78 3.55 16.16; Si85 5.59 2.33 18.91; Si86 7.75 2.37 19.88; H87 8.32 3.63 20.44; H88 7.43 1.48 21.05; H89 8.79 1.68 19.09; H90 5.20 3.63 19.60", "the path's end": "Si2 3.86 1.36 14.87; Si3 7.69 1.34 14.86; Si5 5.79 2.71 14.93; Si17 5.77 4.09 13.01; H83 5.59 5.19 17.03; Si85 5.75 3.72 17.07; Si86 7.60 3.29 18.46; H87 8.65 4.33 18.27; H88 7.14 3.34 19.87; H89 8.21 1.96 18.21; H90 4.55 3.16 17.75"}, "notes_on_the_results": {"doubts": ["The single point of the arriving gas has a force of 0.20 eV/Å, where the run that made its structure had 0.01."]}, "run_times": ["relaxations with the learned potential PET-MAD and D3(BJ) (84 atoms): 15 s on 8 vCPUs (Intel Xeon).", "search for the step's paths with the learned potential PET-MAD and D3(BJ) (90 atoms): 2,221 s on 16 vCPUs (Intel Xeon).", "r²SCAN+rVV10 relaxation in our DFT code, with the learned potential PET-MAD choosing the steps, 3 runs (84 to 90 atoms): 30 to 139 s each on 16 vCPUs (AMD EPYC).", "r²SCAN+rVV10 single point in our DFT code, with a search for lower electronic states, 5 runs (84 to 90 atoms): 48 to 289 s each on 16 vCPUs (AMD EPYC).", "r²SCAN+rVV10 relaxation of a molecule in our DFT code, with the learned potential PET-MAD choosing the steps (6 atoms): 49 s on 8 vCPUs (AMD EPYC).", "r²SCAN+rVV10 single point of a molecule in our DFT code, with a search for lower electronic states (6 atoms): 43 s on 8 vCPUs (AMD EPYC).", "r²SCAN+rVV10 search for saddles and their ends in our DFT code, with the learned potential PET-MAD choosing the steps (90 atoms): 166 s on 16 vCPUs (AMD EPYC).", "rev-vdW-DF2 single point of a molecule in our DFT code, with a search for lower electronic states (6 atoms): 20 s on 8 vCPUs (AMD EPYC).", "RPBE single point of a molecule in our DFT code, with a search for lower electronic states (6 atoms): 13 s on 8 vCPUs (AMD EPYC).", "HSE06-D3(BJ) single point of a molecule in our DFT code, with a search for lower electronic states (6 atoms): 22 s on 8 vCPUs (AMD EPYC).", "ωB97M-V single point of a molecule in our DFT code, with a search for lower electronic states (6 atoms): 44 s on 8 vCPUs (AMD EPYC).", "rev-vdW-DF2 single point in our DFT code, with a search for lower electronic states, 2 runs (84 to 90 atoms): 33 to 36 s each on 16 vCPUs (AMD EPYC).", "RPBE single point in our DFT code, with a search for lower electronic states, 2 runs (84 to 90 atoms): 25 to 31 s each on 16 vCPUs (AMD EPYC).", "HSE06-D3(BJ) single point in our DFT code, with a search for lower electronic states, 2 runs (84 to 90 atoms): 15 to 18 s each on one H200.", "ωB97M-V single point in our DFT code, with a search for lower electronic states, 2 runs (84 to 90 atoms): 38 to 46 s each on one H200.", "r²SCAN+rVV10 force constants by finite differences in our DFT code, 2 runs (84 to 90 atoms): 230 to 409 s each on 16 vCPUs (AMD EPYC).", "r²SCAN+rVV10 force constants by finite differences in our DFT code (6 atoms): 69 s on 8 vCPUs (AMD EPYC).", "single points of a molecule or a capped cluster in HSE06-D3(BJ), ωB97M-V, r²SCAN+rVV10, in a triple-zeta basis, in our DFT code, 3 runs (6 to 20 atoms): 4 to 11 s each on 8 vCPUs (AMD EPYC).", "CCSD(T) of a molecule or a capped cluster in a triple-zeta basis, with MP2 in a quadruple-zeta one, in our DFT code, 2 runs (6 to 14 atoms): 6 to 33 s each on 8 vCPUs (AMD EPYC).", "CCSD(T) of a molecule or a capped cluster in a triple-zeta basis, with MP2 in a quadruple-zeta one, in our DFT code (20 atoms): 40 s on 16 vCPUs (AMD EPYC)."]}